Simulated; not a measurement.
{"formula": "TaRhIrPd", "space_group": "Pmmm", "property": "Bader charges", "method": {"name": "r²SCAN, with Bader's analysis of the density", "program": "our DFT code", "known_error": "In our tests on over 100 crystals, our DFT code's and VASP's mean charges of an element differed by 0.01 e in the median, and by about 0.3 e at most, in perchlorates, where our DFT code's match a calculation with all the electrons."}, "notes": ["A Bader charge is not an oxidation state: in a salt it's usually smaller, and in an alloy it also counts how the atoms share the space.", "Our own script averages the atoms' charges, and gives any maximum of the density on a bond between two like atoms of a non-metal or metalloid to those atoms.", "Electrons between the atoms, as in an electride, count as an atom's unless the density has a maximum there.", "The values leave out spin–orbit coupling."], "values": {"mean_charges_e": {"Ta": 1.67, "Rh": -0.44, "Ir": -0.82, "Pd": -0.41}, "mean_basin_volumes_Å3": {"Ta": 12.1, "Rh": 15.1, "Ir": 17.4, "Pd": 14.7}}, "structure": {"cell": {"a": 3.795, "b": 3.939, "c": 3.96}, "sites": [["Ta", "1a", 0, 0, 0], ["Rh", "1d", 0.5, 0, 0.5], ["Ir", "1f", 0.5, 0.5, 0], ["Pd", "1g", 0, 0.5, 0.5]], "relaxed_in": "r²SCAN", "starting_structure": "a calculated one from the Alexandria database"}, "ground_state": {"method": "r²SCAN", "program": "our DFT code", "energy_above_hull_meV_per_atom": 68, "magnetic_order": "none"}, "run_times": {"this_property": ["Our DFT code, r²SCAN single point with Bader charges (4 atoms, 3,456 k-points): 50 s on 4 vCPUs (AMD EPYC)."]}}